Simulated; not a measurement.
{"formula": "Y3Rh3Ga8", "space_group": "Immm", "property": "vacancy", "of": {"defect": "Rh vacancy", "site": ["Rh", "2d", 0.5, 0, 0.5], "charge": 0}, "method": {"name": "r²SCAN supercell, relaxed in a fixed cell", "program": "dft", "known_error": "In 25 pure metals the vacancy's energy was 0.3 eV from the measured one on average and up to 1.1 eV off; no alloy or metallic compound was checked, and of magnetic compounds only two oxides, whose O vacancies were 0.3 and 0.9 eV too high."}, "notes": ["It is in a supercell of 56 atoms that repeats every 10.0 Å.", "In the compound the chemical potential of Rh is at most its element's, and wherever it is lower, the vacancy costs less by as much.", "An element's sites are numbered in the order in which the structure lists them."], "values": {"formation_energy_with_its_atom_put_in_its_element_eV": 1.69, "the_same_with_no_atom_moved_eV": 1.78, "element_as": "fcc Rh (space group Fm-3m)", "change_of_net_moment_muB": 0.0}, "structure": {"cell": {"a": 4.171, "b": 9.724, "c": 12.303}, "sites": [["Y", "2a", 0, 0, 0], ["Y", "4i", 0, 0, 0.3285], ["Rh", "2d", 0.5, 0, 0.5], ["Rh", "4h", 0, 0.2236, 0.5], ["Ga", "8l", 0, 0.2832, 0.122], ["Ga", "8l", 0, 0.3688, 0.3297]], "relaxed_in": "r²SCAN", "starting_structure": "a calculated one from the Materials Project"}, "ground_state": {"method": "r²SCAN", "program": "dft", "energy_above_hull_meV_per_atom": 43, "magnetic_order": "none"}, "notes_on_the_results": {"notes": ["Of the sites that DFT relaxed, the cheapest is Rh1.", "Relaxing moves the nearest atoms: 4 Ga by 0.04 Å inwards; 4 Y by 0.03 Å inwards; 4 Rh by 0.08 Å outwards on average.", "A learned potential (PET-OMat) gave DFT its first guesses, and found no other low minimum by pushing the atoms around this vacancy. Also relaxed: Rh2, 0.32 eV higher (its largest move is Ga's 0.16 Å). That comparison is only on the relaxation's coarser k-points."]}, "run_times": {"this_property": ["The learned potential PET-OMat, relaxations of a supercell with a vacancy (55 atoms, 2 defect positions): 37 s on 16 vCPUs (Intel Xeon).", "r²SCAN relaxation in a fixed cell, 3 runs (18 k-points): from 35 s (55 atoms, 4 steps) to 62 s (56 atoms, 4 steps) on 16 vCPUs (Intel Xeon), summing to 2.5 min.", "r²SCAN single point, 8 runs: from 16 s (14 atoms, 576 k-points) to 4.2 min (55 atoms, 144 k-points) on 16 vCPUs (Intel Xeon), summing to 11 min.", "r²SCAN single point (14 atoms, 72 k-points): 22 s on 4 vCPUs (Intel Xeon).", "Together these used 3.8 vCPU-hours.", "Its runs, timed or not, include those on the perfect crystal, but not any shared ones behind its element's energy."]}}